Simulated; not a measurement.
{"formula": "TiCr2", "space_group": "P6_3/mmc", "property": "the elastic constants, and the bulk, shear and Young's moduli", "method": {"name": "small strains, starting from the crystal as relaxed in rVV10", "program": "VASP 6.6.1", "run_in": "rVV10", "as_run": ["VASP strained the relaxed crystal, in rVV10."], "in_general": "The cell is strained slightly along each independent direction, its atoms are relaxed, and the elastic constants are read from the stresses, in the ground state's own method and magnetic order. The moduli are Hill's means for a dense polycrystal at 0 K. They say how a perfect crystal gives at first, and nothing of when it yields or breaks. Our DFT code, VASP or ABINIT gives the forces and stresses, and our own scripts fit the constants to them. Outside our DFT code they also relax the atoms, and they correct VASP's stress for its cutoff."}, "notes": ["VASP strained the relaxed crystal, in rVV10."], "structure": {"cell": {"a": 4.895, "c": 7.867}, "sites": [["Ti", "4f", "1/3", "2/3", 0.0607], ["Cr", "2a", 0, 0, 0], ["Cr", "6h", 0.83, 0.66, 0.25]], "relaxed_in": "rVV10", "starting_structure": "a measured one from the Crystallography Open Database"}, "values": {"bulk_modulus_in_GPa": 199, "shear_modulus_in_GPa": 73, "Young's_modulus_in_GPa": 194}, "notes_on_the_results": {"notes": ["Elastic constants in GPa (atoms relaxed under strains of about 2%, x along a and y in the plane of a and b): C₁₁ = 316, C₁₂ = 140, C₁₃ = 147, C₃₃ = 295, C₄₄ = 58.7.", "A polycrystal, by Hill's mean: bulk modulus 199 GPa, shear modulus 72.6 GPa, Young's modulus 194 GPa, Poisson's ratio 0.34."]}, "run_times": {"this_calculation": ["The learned potential PET-OMat, finite-difference Hessian to precondition DFT's relaxation, 4 runs (12 atoms): 9 to 11 s each on 4 vCPUs (AMD EPYC), summing to 40 s.", "VASP, rVV10 relaxation in a fixed cell for the elastic constants, 4 runs (12 atoms, 1,152 k-points): from 14 min (2 steps) to 75 min (3 steps) on 16 vCPUs (AMD EPYC), summing to 2.7 h.", "Together these used 43 vCPU-hours."]}}